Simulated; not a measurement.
{"formula": "Gd2Zr2O7", "space_group": "P2_1/c", "property": "band gap", "method": {"name": "HSE06, without phonons or spin–orbit coupling", "program": "dft", "known_error": "In our tests on crystals other than halides to which it gave 4 to 6 eV, HSE06 missed 14 measured band gaps by 0.4 eV on average, nearly always too narrow, and 28 edges of absorption by as much, either way."}, "notes": ["The least direct gap is taken within one spin.", "HSE06's band edges were sought on its k-mesh, at points where the ground state's bands lie at or near their edges, and where its own levels pointed to a narrower gap. So a place that symmetry doesn't fix is usually taken from those bands, and is only rough.", "HSE06 with spin–orbit coupling isn't set up here for magnets.", "Coordinates of k are in the reciprocal axes of the conventional cell.", "The remaining notes are on the crystal's structure and ground state.", "r²SCAN can choose the wrong magnetic order, or give one to a crystal that really has none."], "caution": "The crystal's structure or ground state is in some doubt; see the notes after the results.", "structure": {"cell": {"a": 7.233, "b": 6.779, "c": 12.784, "beta": 105.23}, "sites": [["Gd", "4e", 0.0299, 0.0926, 0.3591], ["Gd", "4e", 0.1796, 0.138, 0.1111], ["Zr", "4e", 0.307, 0.5888, 0.3884], ["Zr", "4e", 0.4414, 0.6084, 0.1066], ["O", "4e", 0.0654, 0.7366, 0.8286], ["O", "4e", 0.0872, 0.0854, 0.9212], ["O", "4e", 0.1812, 0.0518, 0.5425], ["O", "4e", 0.2976, 0.1406, 0.2951], ["O", "4e", 0.3107, 0.5959, 0.232], ["O", "4e", 0.4088, 0.5796, 0.5759], ["O", "4e", 0.453, 0.6592, 0.9394]], "relaxed_in": "r²SCAN", "starting_structure": "a calculated one from the Materials Project"}, "values": {"band_gap_eV": 5.48, "gap_type": "indirect", "valence_top_at": "near k = (0.25, 0, 0)", "conduction_bottom_at": "near k = (0.5, 0.29, −0.02)", "least_direct_gap_eV": 5.52, "least_direct_gap_at": "near k = (0.35, 0.25, −0.17)", "band_gap_with_spin_orbit_eV": null}, "ground_state": {"method": "r²SCAN", "program": "dft", "energy_above_hull_meV_per_atom": 98, "band_gap_eV": 4.31, "magnetic_order": "ferrimagnetic", "kind_of_order_is_decided_in_this_method": false}, "notes_on_the_results": {"notes": ["Both edges belong to the spin of the positive moments.", "The remaining notes are on the crystal's structure and ground state.", "The crystal's relaxation moved far from the starting structure.", "Another structure of this formula, one from the Materials Project in space group Fd-3m, lies 79 meV per atom below the crystal.", "The magnetic order is undecided, since the lowest states are too close to rank with confidence. Its opposed Gd moments are equal, as in an antiferromagnet, and it counts as ferrimagnetic only because no symmetry relates their sites."]}, "run_times": {"this_property": ["HSE06 single point with band energies (44 atoms, 12 k-points, bands at 9 k-points, spin-polarised): 2.8 min on 32 vCPUs (Intel Xeon)."]}}